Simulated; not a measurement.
{"formula": "Tl3CuF6", "space_group": "R-3m", "property": "refractive index and optical absorption", "method": {"name": "r²SCAN by independent particles, moved to HSE06's gap, without excitons, local fields, phonons or spin–orbit coupling", "program": "dft", "known_error": "We have no test on magnets, and in our tests on 54 other crystals with direct gaps over 1.2 eV, it missed the refractive index measured below the gap by 3% on average."}, "notes": ["The onsets share the error of HSE06's gap. In our tests on 44 magnetic insulators of 3d metals, HSE06 missed the measured gap, mostly an edge of absorption, by 0.7 eV on average, and was usually too wide.", "The remaining notes are on the crystal's structure and ground state.", "r²SCAN can choose the wrong magnetic order, or give one to a crystal that really has none."], "caution": "Some of these results are doubtful; see the notes after them.", "values": {"refractive_index_at_long_wavelengths": 2.33, "electronic_permittivity": 5.44, "refractive_index_at_589_nm": 3.66, "refractive_index_at_589_nm_by_polarisation": {"across c": 2.68, "along c": 5.25}, "birefringence_at_long_wavelengths": 0.047, "birefringence_at_589_nm": 2.573, "abbe_number": null, "onset_of_direct_absorption_at_1_per_μm_eV": 1.75, "onset_above_band_gap_eV": 0.0, "onset_of_direct_absorption_at_10_per_μm_eV": 1.83, "direct_absorption_at_589_nm_per_μm": 42, "efficiency_of_an_ideal_solar_cell_0.5_μm_thick_by_direct_absorption_percent": 28.1}, "structure": {"cell": {"a": 5.963, "c": 17.211}, "sites": [["Tl", "3a", 0, 0, 0], ["Tl", "6c", 0, 0, 0.2281], ["Cu", "3b", 0, 0, 0.5], ["F", "18h", 0.1539, 0.8461, 0.562]], "relaxed_in": "r²SCAN", "starting_structure": "a calculated one from the Open Quantum Materials Database"}, "ground_state": {"method": "r²SCAN", "program": "dft", "energy_above_hull_meV_per_atom": 56, "magnetic_order": "antiferromagnetic", "kind_of_order_is_decided_in_this_method": false}, "notes_on_the_results": {"notes": ["Every transition is moved up by 0.90 eV, which makes the least direct gap 1.75 eV, as in HSE06. That is also its band gap.", "The transition across r²SCAN's least direct gap is weak: its Kane energy 2|p|²/m is 0.46 eV, as a mean over polarisations (0.69 across c and 0.00 along c). No transition at that point up to 3.0 eV higher has a mean Kane energy of 1 eV. But absorption is strong just above that gap, so the transition across the least direct gap doesn't describe the edge.", "Some polarisation reaches 1 per μm at 1.75 eV, and at 1.96 eV all of them do, a spread of 0.21 eV. By axis, it is first reached at 1.75 eV across c and 1.96 eV along c.", "Up to 9 eV, the mean ε₂, smoothed by 0.1 eV, has 5 peaks, of which the lowest in energy and the most prominent are 12 at 2.2 eV, 0.71 at 3.3 eV, 3.8 at 6.0 eV and 3.8 at 8.0 eV.", "Light of 589 nm lies above the direct gap, so the index there is the real part of a complex one, which we haven't tested and which can change fast with the wavelength. The mean index doesn't rise from 656 nm to 486, where it is 3.48 and 1.29, so it has no Abbe number.", "Sunlight (AM1.5G) offers 21.2 mA/cm² above the band gap of 1.75 eV, of which a film 500 nm thick on a mirror, with no reflection at its front, absorbs 21.1. With only the radiative loss of a perfect absorber with that gap, a film's efficiency would be 28.1%. That is as uncertain as the absorption near the edge.", "The shift exceeds the gap that it corrects, so the strength of the absorption near the edge is uncertain. Where that absorption is strong, the index is uncertain too, even at long wavelengths. In a magnet one shift for all transitions is crude, and those within an ion's own shell, which colour many such crystals, are missing. If p, d or f levels of Tl form a band edge, spin–orbit coupling mixes them, which can brighten a weak or forbidden transition, though not one that parity forbids, and can shrink the spread between polarisations.", "The remaining notes are on the crystal's structure and ground state.", "The crystal's relaxation began in space group Fm-3m with 10 atoms in the primitive cell, and didn't keep that symmetry.", "The magnetic order is undecided, since the states that were compared may fill their orbitals differently.", "Without a U, the gap in r²SCAN of a compound with moments on an open d shell can be several times too narrow."]}, "run_times": {"this_property": ["HSE06 single point with band energies (20 atoms, 25 k-points, bands at 3 k-points, spin-polarised): 76 s on 16 vCPUs (Intel Xeon).", "r²SCAN single point with independent-particle optics (20 atoms, 196 k-points, 171 bands, k·p interpolation between the k-points, spin-polarised): 72 s on 16 vCPUs (Intel Xeon).", "r²SCAN single point with independent-particle optics (20 atoms, 196 k-points, 1 k-point for the optics, 28 empty bands, spin-polarised): 43 s on 16 vCPUs (Intel Xeon).", "Together these used 51 vCPU-minutes."]}}